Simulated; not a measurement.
{"formula": "Mg4Ag3Zn2", "space_group": "C2/m", "property": "Bader charges", "method": {"name": "r²SCAN, with Bader's analysis of the density", "program": "our DFT code", "known_error": "In our tests on over 100 crystals, our DFT code's and VASP's mean charges of an element differed by 0.01 e in the median, and by about 0.3 e at most, in perchlorates, where our DFT code's match a calculation with all the electrons."}, "notes": ["Sites are numbered by element in the order of the structure's list, and are given only where an element's atoms differ by 0.05 e or more.", "A Bader charge is not an oxidation state: in a salt it's usually smaller, and in an alloy it also counts how the atoms share the space.", "Our own script averages the atoms' charges, and gives any maximum of the density on a bond between two like atoms of a non-metal or metalloid to those atoms.", "Electrons between the atoms, as in an electride, count as an atom's unless the density has a maximum there."], "structure": {"cell": {"a": 8.064, "b": 4.616, "c": 8.517, "beta": 90.65}, "sites": [["Mg", "4i", 0.001, 0, 0.3277], ["Mg", "4i", 0.3337, 0, 0.1118], ["Ag", "2a", 0, 0, 0], ["Ag", "4i", 0.3335, 0, 0.4522], ["Zn", "4i", 0.3321, 0, 0.7725]], "relaxed_in": "r²SCAN", "starting_structure": "a calculated one from the Alexandria database"}, "values": {"mean_charges_e": {"Mg": 1.54, "Ag": -1.31, "Zn": -1.12}, "charges_of_unlike_sites_e": {"Ag1": -1.85, "Ag2": -1.04}, "mean_basin_volumes_Å3": {"Mg": 6.4, "Ag": 27.5, "Zn": 25.2}}, "ground_state": {"method": "r²SCAN", "program": "our DFT code", "energy_above_hull_meV_per_atom": 77, "magnetic_order": "none"}, "run_times": {"this_property": ["Our DFT code, r²SCAN single point with Bader charges (9 atoms, 540 k-points): 10 s on 16 vCPUs (AMD EPYC)."]}}